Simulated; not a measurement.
{"formula": "LaFeC", "space_group": "C2/m", "property": "plasma frequency and Fermi velocity", "method": {"name": "r²SCAN", "program": "The DFT code and BoltzTraP2 26.3.1", "known_error": "In our tests on 28 metals, its plasma frequencies missed the measured ones by 13% in the median and were mostly too high, most of all in the magnets Fe and FeSn, at 1.7 and 2.6 times the measured."}, "notes": ["BoltzTraP2 interpolated the bands from 262 irreducible k-points. The sums over the Fermi surface are at 300 K, without spin–orbit coupling. The plasma frequency is Drude's, unscreened. All electrons are taken to have one mean free path λ, which isn't calculated. Correlations that make electrons heavier are left out.", "These are the figures of the magnetic order that is given, and can change much with that order.", "The remaining notes are on the crystal's structure and ground state.", "r²SCAN puts the magnetic metals Cr, Fe and Co too low in energy beside many of their compounds, so one that has been made can seem unstable, most of all where that element is among its competing phases.", "r²SCAN can give a metal moments that are too large, or that the real one lacks, and can choose the wrong order."], "structure": {"cell": {"a": 11.469, "b": 5.261, "c": 3.707, "beta": 109.2}, "sites": [["La", "4i", 0.1552, 0, 0.3944], ["Fe", "4i", 0.4253, 0, 0.1759], ["C", "4i", 0.3989, 0, 0.6464]], "relaxed_in": "r²SCAN", "starting_structure": "a calculated one from the Alexandria database"}, "values": {"plasma_frequency_eV": 2.59, "rms_fermi_velocity_1e5_m_per_s": 2.85, "resistivity_times_mean_free_path_1e-16_ohm_m2": 22.1, "lowest_plasma_frequency_eV": 1.44, "highest_plasma_frequency_eV": 3.58, "resistivity_times_mean_free_path_along_best_axis_1e-16_ohm_m2": 12.0, "resistivity_times_mean_free_path_along_worst_axis_1e-16_ohm_m2": 58.5}, "ground_state": {"method": "r²SCAN", "program": "dft", "energy_above_hull_meV_per_atom": 87, "magnetic_order": "antiferromagnetic"}, "notes_on_the_results": {"notes": ["The plasma frequency is 3.58 eV at 6° from c, 2.28 along b and 1.44 at 6° from the normal to the bc plane, with a root mean square of 2.59. On their own k-mesh, these sums have 0.55 states per eV and atom at the Fermi level.", "The resistivity times λ is 12.0 × 10⁻¹⁶ Ω m² at 7° from c, 28.4 along b and 58.5 at 7° from the normal to the bc plane, with a harmonic mean of 22.1."]}, "run_times": {"this_property": ["r²SCAN single point with band energies, 3 runs (12 atoms, 480 k-points, spin-polarised): from 33 s (bands at 112 k-points) to 67 s (bands at 320 k-points) on 16 vCPUs (AMD EPYC), summing to 2.4 min.", "BoltzTraP2, band interpolation and Boltzmann transport, 2 runs (12 atoms, 12 bands): 4 s (112 irreducible k-points) and 4 s (262 irreducible k-points) on 4 vCPUs (AMD EPYC).", "Together these used 38 vCPU-minutes."]}}